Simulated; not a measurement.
{"formula": "LiTiSi2O6", "space_group": "C2/c", "property": "magnetic ordering temperature, exchange couplings and magnons", "method": {"name": "r²SCAN+U (U = 1.4 eV on Ti) fit to collinear orders' energies, with a classical Monte Carlo", "program": "The DFT code and UppASD 6.0.2", "known_error": "On oxides and fluorides with a U it was mostly too low, and came within a quarter of the measured ordering temperature for 7 of 9 in our first test but only 1 of 11 in a second, where it gave 0.1 to 2 times the measured one, and it was far too high for a ferromagnetic iodide."}, "notes": ["These values belong to the calculated collinear order, which may well not be the real one, and another order would have others.", "The couplings are from the energies of collinear orders, with the relaxed crystal held. 15 runs were made, in cells of up to 40 atoms. The k-meshes have 24 to 45 points.", "The Curie–Weiss temperature is much rougher than an ordering temperature, and can have the wrong sign where couplings compete.", "A coupling's neighbours are the number of such pairs that an atom of its first site has, on average.", "With the same couplings, quantum spins S would have mean-field and Curie–Weiss temperatures (S + 1)/S times as large as these classical ones.", "With a U the couplings and magnons may still be too strong. Classical spins order too low, which can hide that in the temperature.", "The remaining notes are on the crystal's structure and ground state.", "The measured crystal that matches it was made under high pressure, and may be only metastable at normal pressure.", "r²SCAN+U can choose the wrong magnetic order, or give one to a crystal that really has none.", "A U can give moments to a compound with one d electron that really has none, as it does the metal SrVO₃, and VO₂, whose ions really pair."], "caution": "The crystal's structure or ground state is in some doubt; see the notes after the results.", "values": {"curie_temperature_K": 2.4, "mean_field_temperature_K": 4.4, "curie_weiss_temperature_K": 4.4, "model_keeps_the_order": true, "magnon_bandwidth_meV": 4.5, "spin_wave_stiffness_meV_Å2": 5.4, "exchange_stiffness_pJ_per_m": 0.02, "mean_spins_with_what_they_induce_μB": {"Ti": 1.0}, "chief_couplings": [{"pair": "Ti–Ti", "distance_Å": 3.19, "neighbours": 2, "J_meV": 0.47}, {"pair": "Ti–Ti", "distance_Å": 5.34, "neighbours": 2, "J_meV": -0.04}, {"pair": "Ti–Ti", "distance_Å": 5.36, "neighbours": 2, "J_meV": 0.05}, {"pair": "Ti–Ti", "distance_Å": 6.54, "neighbours": 4, "J_meV": 0.05}]}, "structure": {"cell": {"a": 9.617, "b": 8.88, "c": 5.335, "beta": 109.93}, "sites": [["Li", "4e", 0, 0.2503, 0.25], ["Ti", "4e", 0, 0.5987, 0.25], ["Si", "8f", 0.1992, 0.088, 0.7266], ["O", "8f", 0.1193, 0.4159, 0.1586], ["O", "8f", 0.1255, 0.2513, 0.6559], ["O", "8f", 0.1433, -0.0079, 0.4498]], "relaxed_in": "r²SCAN+U (U = 1.4 eV on Ti)", "starting_structure": "a calculated one from the Materials Project"}, "ground_state": {"method": "r²SCAN+U", "program": "dft", "energy_above_hull_meV_per_atom": 0, "magnetic_order": "ferromagnetic", "kind_of_order_is_decided_in_this_method": false}, "notes_on_the_results": {"notes": ["They are fitted to E = −Σ J e·e over pairs of unit vectors, so a positive J favours parallel spins. There are 6 couplings, out to 7.3 Å, which take in those of longer bonds. Of the couplings, 2 are too small to tell from none, and taken as none. The fit misses the energies by 0.01 meV per spin, where those energies span 1.1 meV per spin.", "All of one atom's couplings add up to: Ti +1.15 meV.", "In the model this order is stable against every small turn, so no spiral, canting or other order lies lower.", "The magnons are from linear spin-wave theory without anisotropy. Their stiffness is the geometric mean of three principal values that run from 4.5 to 6.5 meV Å².", "The remaining notes are on the crystal's structure and ground state.", "The magnetic order is undecided, since the lowest states are too close to rank with confidence."]}, "run_times": {"this_property": ["r²SCAN+U single point, 2 runs (20 atoms, 45 k-points, spin-polarised): 14 to 22 s each on 4 vCPUs (AMD EPYC).", "r²SCAN+U single point, 13 runs (40 atoms, spin-polarised): from 11 s to 20 s (both of those: 24 k-points) on 16 vCPUs (AMD EPYC), summing to 3.1 min.", "UppASD, classical Heisenberg Monte Carlo temperature scan with the model's ground state and spin waves (2 spins and 10 couplings per cell, supercells of some thousands of spins): 21 s on 16 vCPUs (AMD EPYC).", "Together these used 57 vCPU-minutes."]}}